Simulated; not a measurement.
{"formula": "InNbO4", "space_group": "C2/m", "property": "effective masses", "method": {"name": "r²SCAN without spin–orbit coupling or phonons, as the bare bands' conductivity masses, averaged over each edge's carriers at 300 K", "program": "The DFT code and BoltzTraP2 26.3.1", "known_error": "In our tests against HSE06 with spin–orbit coupling, r²SCAN's mean masses were 8% off for the electrons of 12 semiconductors and 13% off for the holes of nine, which were mostly too light."}, "notes": ["A carrier's mass is the harmonic mean over directions.", "The distance to the next band is the least at one k-point, among the states within 0.1 eV of the edge.", "Coordinates of k are in the reciprocal axes of the conventional cell.", "The remaining notes are on the crystal's structure and ground state.", "In a wide-gap oxide of Ti, V, Nb, Ta, Mo or W, the gap in r²SCAN is typically 0 to 15% below the measured edge of absorption, by our tests."], "caution": "Some of these results are doubtful; see the notes after them.", "structure": {"cell": {"a": 13.252, "b": 3.89, "c": 6.967, "beta": 107.35}, "sites": [["In", "4i", 0.1942, 0, 0.2986], ["Nb", "4i", 0.0985, 0, 0.7177], ["O", "4i", 0.0502, 0, 0.3695], ["O", "4i", 0.1312, 0, 0.9877], ["O", "4i", 0.2468, 0, 0.6472], ["O", "4i", 0.3731, 0, 0.3051]], "relaxed_in": "r²SCAN", "starting_structure": "a calculated one from the Open Quantum Materials Database"}, "values": {"electron_mass_mₑ": 2.5, "electron_masses_by_direction_mₑ": {"along b": 0.94, "at 25° from the normal to the ab plane": 11, "at 25° from a": 38}, "electron_density_of_states_mass_mₑ": 6.4, "effective_density_of_conduction_states_at_300_K_per_cm3": 4.1e+20, "conduction_bottom_at": "zone-boundary point k = (1, 0, 0)", "distance_to_the_next_conduction_band_eV": 0.26, "hole_mass_mₑ": 3.0, "hole_masses_by_direction_mₑ": {"along b": 1.4, "at 26° from c": 5.7, "at 26° from the normal to the bc plane": 11}, "hole_density_of_states_mass_mₑ": 5.9, "effective_density_of_valence_states_at_300_K_per_cm3": 3.6e+20, "valence_top_at": "near k = (0, 0.51, 0)", "distance_to_the_next_valence_band_eV": 0.05}, "ground_state": {"method": "r²SCAN", "program": "dft", "energy_above_hull_meV_per_atom": 45, "magnetic_order": "none"}, "notes_on_the_results": {"notes": ["A check of the slopes at some points suggests that the interpolation makes the electrons about 7% too light.", "The remaining notes are on the crystal's structure and ground state.", "The crystal lies 45 meV per atom above another structure of this formula, a measured one (COD 1524100) in space group P2/c."]}, "run_times": {"this_property": ["r²SCAN single point with band energies, 5 runs (12 atoms, 72 k-points): from 7 s (bands at 123 k-points) to 9 s (bands at 112 k-points) on 16 vCPUs (AMD EPYC), summing to 39 s.", "r²SCAN single point with band energies (12 atoms, 72 k-points, bands at 1 k-point): 8 s on 4 vCPUs (AMD EPYC).", "BoltzTraP2, band interpolation and Boltzmann transport (12 atoms, 7 bands, 501 irreducible k-points): 11 s on 4 vCPUs (AMD EPYC).", "Together these used 12 vCPU-minutes."]}}